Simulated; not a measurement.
{"material": "amorphous SiO₂/largely crystalline HfO₂ with an oxide layer of 75% Nb and 25% Be", "family": "dipole layers between amorphous silica and largely crystalline hafnia", "design": {"dopant": "Nb", "codopant": "Be", "share": 25}, "added_cations_1e14_per_cm2": {"Be": 1.81, "Nb": 5.44}, "method": "Learned potentials made this structure. NEP89 quenched the two films, and PET-MAD relaxed them, and then, with every mass set to 25 u, melted the middle of the stack at 5000 K, held it at 3200 K for 4.5 ps, cooled it to 1400 K in 9 ps and then to 100 K, and relaxed it. r²SCAN at 500 eV (PAW, Γ point, dipole correction) then relaxed it for up to 12 steps, towards 0.12 eV/Å. Atoms tagged 0 stayed where the potentials put them, and those tagged 2 moved as one body. The undoped stacks' and crystalline oxides' values were calculated beforehand in the DFT code, with the same PAW files. A threshold shift is the vacuum step of a blank, which is the same stack with a layer of HfO₂, less this stack's.", "check_against_measurements": "This method missed its check: for six elements, differences between mean shifts were 0.32 V off, where 0.25 was allowed and predicting no change gives 0.44. That supports a large change's direction, and not its size. The other quantities are unchecked. No measured shift was compared for Be. No measured shift was compared for Nb.", "limits": "There is no silicon channel, gate metal or fixed charge, and the layer was put at the interface by hand. The potentials have no explicit long-range electrostatics. PET-MAD's energies favour large dipoles more than r²SCAN's do, so it probably exaggerates differences between layers. The slab's free faces can set its gap. The melt's height is fixed by an assumed volume for each oxide, which the added thickness mostly repeats.", "note": "This is one small glass. Its step scatters from glass to glass by 0.6 to 1.2 V, depending on the layer, so only the mean of many is a prediction. A state's shares are as the DFT code divides it among the atoms, and another division would give other shares.", "zero_of_the_shifts": "The blank only adds HfO₂ to HfO₂, which should shift nothing, yet its vacuum step lies 0.26 ± 0.05 V from that of the stack with no layer, for an unknown cause. So the zero of these shifts is unsure by about that much, and those from the blank were mostly more negative than the measured ones. This layer's mean shift is negative from the blank and positive from the stack with no layer, so the calculation doesn't show which way it moves a threshold.", "threshold_shift_of_all_cells_V": {"mean": -0.161, "standard_error": 0.064, "cells": 128, "mean_from_the_stack_with_no_layer": 0.104}, "r2SCAN": {"vacuum_step_hafnia_less_silica_eV": -2.523, "slab_gap_eV": 2.101, "highest_filled_state_shares": {"O": 0.95, "Si": 0.01, "Hf": 0.01, "Nb": 0.03, "Be": 0.0}, "lowest_empty_state_shares": {"O": 0.32, "Si": 0.0, "Hf": 0.05, "Nb": 0.63, "Be": 0.0}, "threshold_shift_V": 0.693, "largest_force_left_eV_per_angstrom": 0.06, "dopants": {"Be": {"effective_coordination_number": 3.79, "oxygen_bond_angstrom": 1.649, "share_of_its_oxygens_on_Si": 0.25, "share_of_its_oxygens_on_Hf": 0.88}, "Nb": {"effective_coordination_number": 4.68, "oxygen_bond_angstrom": 1.922, "share_of_its_oxygens_on_Si": 0.34, "share_of_its_oxygens_on_Hf": 0.59}}, "Si_O_Si_bridges": 39, "oxygens_on_one_Si": 18, "O_O_bonds": 0}, "structure_from_the_learned_potentials": {"cell_angstrom": [10.5, 10.5, 29.0], "elements": "O O Si O O Si O O O O Si Si O Si O O Si Si Si O Si O O O Si Si O O O O Si Si O O O O Si O O O O O Si O Si Si O Si O O O O Si O O O O O O O O Si O Si Si Si O O Si O O O O O Hf O O O O O O Hf Hf Hf Hf O Hf Hf O O O O O O O Hf O Hf O O O O O O Hf O Hf Hf O O Hf O Hf O O O O O Hf Hf Hf O O Hf O O O Hf O O O Hf Hf O O Hf O O O O Hf Hf O O O Nb Nb O O O O O O Nb Nb Be O O O Nb O O O Be O O O O Nb", "tags": "1001110011011110011100101001010001101000000101000011000101100111111101012112212121111221111122222121122112221122212211111111222211122122121122221111111111111111111111111", "positions_angstrom": [[9.656, 6.444, 12.235], [4.109, 6.675, 7.289], [1.584, 4.051, 7.812], [7.799, 1.658, 14.3], [5.54, 5.706, 11.615], [2.248, 5.752, 10.249], [2.352, 7.379, 5.536], [8.678, 5.124, 7.429], [4.557, 0.953, 10.307], [8.796, 3.366, 9.513], [1.629, 8.667, 6.256], [8.824, 7.706, 12.84], [3.413, 9.606, 20.104], [1.553, 8.678, 9.457], [4.069, 0.083, 13.523], [1.655, 8.47, 7.882], [7.398, 9.168, 8.345], [1.489, 6.571, 15.733], [4.005, 1.698, 13.462], [2.816, 2.353, 12.607], [3.836, 0.393, 6.114], [2.869, 3.189, 7.344], [6.745, 7.276, 17.529], [0.127, 3.354, 7.648], [2.673, 2.098, 16.222], [7.943, 5.652, 6.065], [7.91, 9.407, 5.245], [0.178, 9.431, 9.861], [6.96, 10.434, 7.425], [4.286, 7.93, 13.385], [5.672, 6.67, 7.708], [6.789, 10.482, 5.804], [5.194, 10.15, 5.564], [2.112, 1.522, 9.64], [4.306, 9.139, 15.741], [5.534, 3.272, 6.47], [9.34, 9.88, 10.651], [0.074, 8.82, 5.768], [6.182, 8.06, 8.404], [6.534, 6.389, 6.377], [7.602, 4.289, 5.193], [2.514, 9.981, 5.862], [3.943, 3.288, 6.114], [2.886, 9.569, 9.749], [9.007, 8.393, 5.971], [3.632, 9.176, 14.186], [3.984, 0.674, 7.719], [2.973, 6.073, 6.283], [8.116, 2.613, 7.096], [3.692, 1.853, 5.36], [0.337, 3.332, 11.786], [1.629, 4.521, 9.375], [9.042, 3.619, 7.943], [3.614, 4.779, 5.46], [7.008, 1.477, 5.16], [3.775, 5.907, 9.805], [8.846, 6.849, 5.418], [2.144, 5.361, 11.784], [2.016, 3.516, 16.698], [8.65, 8.45, 7.569], [5.913, 5.393, 8.677], [3.378, 0.557, 9.269], [6.952, 1.749, 10.531], [8.433, 2.348, 10.715], [5.451, 2.122, 10.96], [5.145, 5.138, 10.137], [1.535, 7.201, 10.09], [5.031, 3.533, 10.292], [7.038, 2.917, 5.93], [7.98, 9.576, 9.785], [1.665, 5.462, 7.034], [5.322, 2.163, 12.608], [0.442, 6.037, 23.834], [4.331, 4.455, 17.945], [8.288, 4.153, 19.734], [8.082, 7.778, 21.825], [5.362, 0.783, 22.02], [6.462, 7.665, 15.06], [8.127, 2.527, 23.78], [2.921, 6.14, 16.367], [0.437, 2.537, 23.839], [10.148, 1.013, 19.009], [8.061, 1.308, 16.26], [4.938, 7.16, 16.37], [0.115, 6.26, 18.497], [0.435, 9.54, 23.84], [6.834, 4.278, 23.407], [2.938, 7.469, 19.576], [9.694, 9.801, 20.053], [8.295, 3.424, 16.039], [6.144, 1.82, 16.555], [9.21, 6.089, 20.105], [8.082, 4.276, 21.822], [8.126, 9.523, 23.786], [5.361, 4.283, 22.017], [1.584, 7.788, 23.411], [0.112, 0.785, 22.023], [8.043, 8.274, 16.078], [2.832, 7.794, 21.824], [9.346, 2.485, 20.22], [6.989, 9.935, 16.439], [8.082, 0.775, 21.827], [5.361, 7.786, 22.019], [2.011, 5.668, 18.706], [0.487, 5.135, 12.783], [0.11, 7.788, 22.024], [4.246, 2.534, 22.306], [6.833, 7.778, 23.41], [9.614, 4.42, 18.247], [0.566, 9.999, 17.855], [1.582, 0.788, 23.414], [8.131, 6.022, 23.78], [9.498, 2.532, 22.309], [4.111, 2.599, 20.182], [5.685, 2.531, 23.834], [2.878, 9.539, 23.785], [9.994, 1.877, 17.154], [7.063, 4.925, 13.838], [7.574, 7.473, 19.392], [5.187, 0.247, 16.915], [10.243, 3.708, 16.394], [4.922, 5.783, 14.873], [4.22, 5.927, 20.23], [6.978, 0.656, 19.922], [2.833, 4.286, 21.821], [2.883, 6.038, 23.775], [2.88, 2.541, 23.783], [9.5, 6.032, 22.308], [3.825, 2.157, 15.054], [8.123, 0.846, 18.403], [0.302, 5.694, 16.514], [9.496, 9.535, 22.312], [6.831, 0.778, 23.411], [5.233, 0.522, 18.907], [5.689, 6.032, 23.831], [4.25, 6.035, 22.303], [10.057, 3.965, 14.33], [0.112, 4.283, 22.023], [9.179, 7.888, 18.097], [9.079, 7.769, 14.454], [1.587, 4.285, 23.409], [4.245, 9.535, 22.31], [5.684, 9.531, 23.838], [2.832, 0.792, 21.828], [9.211, 9.095, 12.056], [8.144, 3.479, 13.944], [5.747, 6.536, 13.357], [9.434, 1.046, 10.727], [4.114, 7.842, 18.122], [9.451, 10.046, 15.683], [1.02, 7.974, 16.434], [8.349, 3.205, 12.084], [3.34, 1.239, 17.484], [0.78, 9.838, 15.904], [1.368, 1.827, 11.453], [10.394, 8.922, 18.91], [6.852, 9.202, 19.912], [6.7, 5.515, 19.536], [0.935, 0.406, 12.338], [5.093, 4.319, 19.554], [6.62, 2.961, 19.657], [0.978, 7.889, 19.366], [1.347, 6.246, 14.206], [2.804, 4.921, 17.439], [1.516, 1.102, 15.668], [7.236, 7.482, 12.612], [1.561, 1.511, 19.462], [2.031, 9.216, 14.495], [3.266, 0.917, 19.605]]}, "structure_after_r2SCAN": {"cell_angstrom": [10.5, 10.5, 29.0], "elements": "O O Si O O Si O O O O Si Si O Si O O Si Si Si O Si O O O Si Si O O O O Si Si O O O O Si O O O O O Si O Si Si O Si O O O O Si O O O O O O O O Si O Si Si Si O O Si O O O O O Hf O O O O O O Hf Hf Hf Hf O Hf Hf O O O O O O O Hf O Hf O O O O O O Hf O Hf Hf O O Hf O Hf O O O O O Hf Hf Hf O O Hf O O O Hf O O O Hf Hf O O Hf O O O O Hf Hf O O O Nb Nb O O O O O O Nb Nb Be O O O Nb O O O Be O O O O Nb", "tags": "1001110011011110011100101001010001101000000101000011000101100111111101012112212121111221111122222121122112221122212211111111222211122122121122221111111111111111111111111", "positions_angstrom": [[9.712, 6.427, 12.082], [4.109, 6.675, 7.289], [1.584, 4.051, 7.812], [7.884, 1.602, 14.187], [5.578, 5.633, 11.56], [2.262, 5.757, 10.226], [2.352, 7.379, 5.536], [8.678, 5.124, 7.429], [4.559, 0.917, 10.298], [8.812, 3.39, 9.513], [1.629, 8.667, 6.256], [8.879, 7.663, 12.726], [3.485, 9.528, 19.96], [1.558, 8.672, 9.451], [4.136, 0.056, 13.407], [1.655, 8.47, 7.882], [7.398, 9.168, 8.345], [1.571, 6.51, 15.621], [4.048, 1.669, 13.362], [2.829, 2.307, 12.546], [3.836, 0.393, 6.114], [2.869, 3.189, 7.344], [6.837, 7.189, 17.385], [0.127, 3.354, 7.648], [2.728, 2.029, 16.104], [7.943, 5.652, 6.065], [7.91, 9.407, 5.245], [0.187, 9.44, 9.84], [6.96, 10.434, 7.425], [4.35, 7.9, 13.243], [5.672, 6.67, 7.708], [6.789, 10.482, 5.804], [5.194, 10.15, 5.564], [2.111, 1.498, 9.62], [4.337, 9.094, 15.599], [5.534, 3.272, 6.47], [9.35, 9.884, 10.623], [0.074, 8.82, 5.768], [6.182, 8.06, 8.404], [6.534, 6.389, 6.377], [7.602, 4.289, 5.193], [2.514, 9.981, 5.862], [3.943, 3.288, 6.114], [2.894, 9.553, 9.753], [9.007, 8.393, 5.971], [3.688, 9.137, 14.038], [3.984, 0.674, 7.719], [2.973, 6.073, 6.283], [8.116, 2.613, 7.096], [3.692, 1.853, 5.36], [0.341, 3.304, 11.742], [1.638, 4.522, 9.371], [9.042, 3.619, 7.943], [3.614, 4.779, 5.46], [7.008, 1.477, 5.16], [3.785, 5.928, 9.792], [8.846, 6.849, 5.418], [2.198, 5.32, 11.752], [2.078, 3.446, 16.584], [8.65, 8.45, 7.569], [5.913, 5.393, 8.677], [3.378, 0.535, 9.255], [6.954, 1.765, 10.448], [8.432, 2.346, 10.673], [5.452, 2.113, 10.888], [5.126, 5.104, 10.088], [1.539, 7.202, 10.1], [4.972, 3.503, 10.223], [7.038, 2.917, 5.93], [7.982, 9.578, 9.785], [1.665, 5.462, 7.034], [5.361, 2.176, 12.54], [0.52, 5.948, 23.682], [4.404, 4.359, 17.816], [8.372, 4.059, 19.583], [8.16, 7.69, 21.674], [5.44, 0.694, 21.869], [6.512, 7.664, 14.931], [8.205, 2.438, 23.628], [2.995, 6.075, 16.267], [0.515, 2.448, 23.688], [10.236, 0.924, 18.846], [8.128, 1.236, 16.119], [5.017, 7.113, 16.234], [0.202, 6.183, 18.381], [0.513, 9.451, 23.689], [6.912, 4.189, 23.255], [3.02, 7.393, 19.423], [9.795, 9.711, 19.902], [8.348, 3.364, 15.957], [6.215, 1.772, 16.437], [9.296, 5.993, 19.982], [8.16, 4.187, 21.67], [8.205, 9.434, 23.634], [5.44, 4.194, 21.865], [1.662, 7.7, 23.26], [0.19, 0.696, 21.872], [8.109, 8.212, 15.942], [2.91, 7.705, 21.673], [9.445, 2.41, 20.076], [7.044, 9.87, 16.345], [8.16, 0.686, 21.676], [5.44, 7.697, 21.867], [2.093, 5.58, 18.594], [0.512, 5.113, 12.681], [0.188, 7.699, 21.873], [4.324, 2.445, 22.155], [6.911, 7.69, 23.258], [9.689, 4.352, 18.11], [0.637, 9.931, 17.688], [1.66, 0.699, 23.263], [8.21, 5.934, 23.629], [9.576, 2.443, 22.157], [4.192, 2.505, 20.036], [5.764, 2.442, 23.682], [2.956, 9.45, 23.633], [10.068, 1.804, 17.006], [7.147, 4.95, 13.782], [7.662, 7.385, 19.236], [5.25, 0.2, 16.749], [10.31, 3.647, 16.274], [4.98, 5.742, 14.773], [4.306, 5.842, 20.082], [7.03, 0.568, 19.769], [2.911, 4.197, 21.669], [2.961, 5.949, 23.624], [2.958, 2.452, 23.631], [9.578, 5.943, 22.156], [3.901, 2.102, 14.965], [8.208, 0.772, 18.287], [0.393, 5.633, 16.411], [9.574, 9.446, 22.16], [6.909, 0.689, 23.26], [5.298, 0.435, 18.754], [5.767, 5.943, 23.679], [4.328, 5.946, 22.151], [10.087, 3.962, 14.243], [0.19, 4.194, 21.871], [9.272, 7.807, 17.966], [9.146, 7.663, 14.341], [1.665, 4.196, 23.258], [4.323, 9.446, 22.158], [5.762, 9.442, 23.686], [2.911, 0.703, 21.676], [9.24, 9.094, 12.028], [8.178, 3.466, 13.894], [5.808, 6.504, 13.247], [9.44, 1.049, 10.703], [4.202, 7.792, 17.991], [9.493, 9.964, 15.538], [1.121, 7.929, 16.291], [8.339, 3.202, 12.04], [3.396, 1.17, 17.361], [0.836, 9.761, 15.716], [1.358, 1.79, 11.419], [10.487, 8.847, 18.741], [6.936, 9.111, 19.762], [6.782, 5.421, 19.382], [0.91, 0.388, 12.324], [5.173, 4.228, 19.418], [6.702, 2.871, 19.518], [1.075, 7.827, 19.209], [1.402, 6.199, 14.102], [2.878, 4.844, 17.315], [1.582, 1.032, 15.538], [7.295, 7.431, 12.489], [1.64, 1.47, 19.32], [2.077, 9.17, 14.309], [3.333, 0.836, 19.443]]}, "run_times": ["melt and quench of 2 cells with the learned potential PET-MAD, 64 runs (169 atoms): 3,645 to 6,798 s each on 4 vCPUs (AMD EPYC).", "r²SCAN relaxation, 128 runs (169 atoms): 113 to 1,267 s each on 16 vCPUs (AMD EPYC, Intel Xeon).", "HSE06 single point, 4 runs (169 atoms): 490 to 841 s each on 16 vCPUs (AMD EPYC, Intel Xeon)."]}